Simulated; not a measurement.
{"material": "amorphous Ga₀.₆Al₀.₄O₁.₅ on GaN", "family": "amorphous insulators on GaN and silicon carbide", "design": {"channel": "GaN", "host": "Ga", "guest": "Al", "share": 0.4, "nitrogen": 0}, "what": "one cell of amorphous Ga₀.₆Al₀.₄O₁.₅", "formula": "Al20Ga30O75", "method": "Quenched from the melt with the learned potential PET-MAD, which also gave the vibrations, and relaxed with its cell in r²SCAN (our DFT code). The gap with vibrations is from one snapshot, so its difference from the gap at rest is noisy. A gap is at Γ. It passes over one filled level for every 20 anions, and up to as many empty ones that are spread over fewer than ten atoms. The optical permittivity is from r²SCAN in VASP.", "check_against_measurements": {"summary": "Barriers for holes were compared with 18 photoemission values from three groups, mostly of simple oxides on GaN. A change of insulator within one group's values was 0.63 eV off, against 1.03 eV for predicting no change, but among the metal oxides alone it was hardly better than predicting no change. Barriers for electrons failed the same check (1.6 eV off, no better than no change), and oxynitrides, the interface's own dipole and the other properties are unchecked.", "properties": {"barrier for holes": {"bar": "missed, with an error in a change of 0.63 eV, where 0.5 was allowed and predicting no change gives 1.03", "least_change_taken_as_resolved": "0.65 eV"}}, "failed": {"barrier for electrons": "an error in a change of 1.63 eV, against a bar of 0.50 and 1.60 for predicting no change"}}, "known_limit": "Against 12 measured cases on GaN and SiC, ten of this method's conduction edges were within about 0.8 eV, as often high as low. MgO's was about 3 eV too low, and that of an oxide of Al and Ti 1.5 eV too high. So a change in the barrier for electrons between insulators was no better than predicting none.", "caveats": ["By our own rule, a cell is partly crystallised if its cations' strongest Bragg peak is over half a perfect crystal's. Glassy ones have 0.15 to 0.4 of it, and some lie between.", "The hybrid's gaps of these glasses can miss those of real films by about 2 eV either way. Silica's is 9.9 eV against a measured 8.9 (Afanas'ev and Stesmans, 2000), and MgO's barriers on GaN are 2.3 eV for holes and 0.1 for electrons, against a measured 1.2 and 2.8 (Supardan and colleagues, 2019)."], "quench_ps": 13.8, "partly_crystallised": false, "density_g_cm3": 4.244, "optical_permittivity_zz": 3.131, "gap_ev": {"r2scan": 2.933, "hse06": 4.081, "dielectric_dependent_pbe0": 5.522, "dielectric_dependent_pbe0_with_vibrations": 5.286}, "cations": {"Al": {"anions_around": 4.35, "median_bond_angstrom": 1.791}, "Ga": {"anions_around": 4.433, "median_bond_angstrom": 1.87}}, "largest_force_left_ev_angstrom": 0.047, "structure_from_learned_potential": {"lattice_angstrom": [[11.476, 0.0, 0.0], [0.0, 11.476, 0.0], [0.0, 0.0, 11.476]], "sites_fractional": [["O", 0.0132, 0.6965, 0.3412], ["O", 0.7275, 0.3649, 0.0433], ["Ga", 0.44, 0.974, 0.9263], ["O", 0.4202, 0.1353, 0.8927], ["Ga", 0.6553, 0.7587, 0.8346], ["O", 0.4392, 0.4379, 0.6781], ["O", 0.5799, 0.348, 0.8184], ["Al", 0.8578, 0.2359, 0.4533], ["Al", 0.141, 0.1913, 0.7167], ["O", 0.3139, 0.7152, 0.726], ["O", 0.1978, 0.9544, 0.6332], ["O", 0.1897, 0.4833, 0.6399], ["Ga", 0.8912, 0.7836, 0.3078], ["Al", 0.2947, 0.4252, 0.7333], ["O", 0.7841, 0.3735, 0.4976], ["Al", 0.6094, 0.4477, 0.1002], ["O", 0.0376, 0.1577, 0.2253], ["Ga", 0.2785, 0.8257, 0.6014], ["O", 0.3119, 0.8298, 0.4225], ["Al", 0.2801, 0.198, 0.9175], ["O", 0.0037, 0.508, 0.5435], ["O", 0.3398, 0.5139, 0.8506], ["O", 0.1968, 0.2544, 0.5835], ["Ga", 0.6409, 0.8787, 0.4094], ["O", 0.0055, 0.296, 0.4643], ["O", 0.5555, 0.6302, 0.7725], ["Al", 0.0962, 0.6076, 0.6202], ["O", 0.2914, 0.9347, 0.9781], ["O", 0.7867, 0.8078, 0.435], ["O", 0.0846, 0.4209, 0.2451], ["O", 0.7757, 0.7394, 0.2025], ["Al", 0.083, 0.373, 0.5799], ["Ga", 0.2069, 0.7026, 0.0713], ["O", 0.3653, 0.7017, 0.9947], ["O", 0.0426, 0.3194, 0.7225], ["O", 0.1665, 0.5537, 0.1017], ["Al", 0.2967, 0.2246, 0.4713], ["Ga", 0.0267, 0.1826, 0.0672], ["O", 0.1195, 0.9413, 0.3851], ["O", 0.0313, 0.0212, 0.023], ["Ga", 0.2996, 0.1718, 0.2043], ["O", 0.5732, 0.7344, 0.3859], ["Ga", 0.6755, 0.6479, 0.2955], ["Ga", 0.9613, 0.3546, 0.8528], ["O", 0.8162, 0.6978, 0.8535], ["O", 0.6332, 0.9803, 0.5296], ["Ga", 0.8516, 0.5185, 0.495], ["O", 0.6262, 0.2108, 0.417], ["Ga", 0.7896, 0.0847, 0.9377], ["O", 0.3769, 0.3512, 0.4461], ["Ga", 0.1539, 0.7595, 0.3779], ["O", 0.3719, 0.435, 0.2151], ["Al", 0.9214, 0.9253, 0.0793], ["Ga", 0.4071, 0.7069, 0.3609], ["O", 0.5341, 0.5091, 0.9818], ["O", 0.8882, 0.0923, 0.4128], ["O", 0.796, 0.178, 0.5982], ["O", 0.0275, 0.3413, 0.0005], ["O", 0.2633, 0.2937, 0.8006], ["O", 0.8176, 0.2954, 0.2927], ["O", 0.8344, 0.4506, 0.8169], ["Ga", 0.0047, 0.7456, 0.8691], ["Ga", 0.1467, 0.9711, 0.9193], ["O", 0.4225, 0.6222, 0.5161], ["O", 0.3156, 0.0146, 0.2369], ["O", 0.5422, 0.899, 0.8313], ["Al", 0.2947, 0.659, 0.8643], ["Ga", 0.2751, 0.9868, 0.3938], ["O", 0.8211, 0.0107, 0.8029], ["O", 0.6112, 0.3585, 0.2263], ["O", 0.1551, 0.6978, 0.9186], ["Ga", 0.3487, 0.8858, 0.1454], ["Ga", 0.4635, 0.6922, 0.6552], ["O", 0.9389, 0.8535, 0.6182], ["Al", 0.4667, 0.3628, 0.3085], ["Ga", 0.5664, 0.9382, 0.673], ["Al", 0.8576, 0.5884, 0.7545], ["O", 0.5638, 0.4511, 0.4076], ["O", 0.4366, 0.7556, 0.2009], ["O", 0.9275, 0.9214, 0.2306], ["O", 0.0619, 0.8854, 0.8162], ["Ga", 0.9984, 0.0295, 0.327], ["O", 0.9434, 0.7873, 0.0171], ["O", 0.81, 0.6271, 0.6112], ["Al", 0.8094, 0.7879, 0.591], ["Ga", 0.6478, 0.1386, 0.5558], ["O", 0.36, 0.0889, 0.4755], ["Al", 0.7023, 0.388, 0.3616], ["Ga", 0.0207, 0.4796, 0.1035], ["O", 0.2187, 0.2253, 0.3366], ["O", 0.0094, 0.6271, 0.7511], ["O", 0.4486, 0.846, 0.6091], ["Ga", 0.641, 0.9805, 0.1318], ["O", 0.1556, 0.725, 0.5467], ["O", 0.8619, 0.1721, 0.0627], ["O", 0.4956, 0.9503, 0.0737], ["O", 0.7753, 0.539, 0.3536], ["O", 0.5978, 0.5812, 0.1752], ["O", 0.8566, 0.2315, 0.8359], ["O", 0.2307, 0.2023, 0.0629], ["O", 0.6843, 0.8156, 0.6814], ["Al", 0.5712, 0.133, 0.2969], ["Al", 0.8736, 0.1236, 0.717], ["Al", 0.5002, 0.4895, 0.8301], ["O", 0.2004, 0.8168, 0.174], ["Ga", 0.0689, 0.2826, 0.3197], ["O", 0.2596, 0.6292, 0.3348], ["O", 0.6553, 0.1684, 0.9196], ["O", 0.1727, 0.1117, 0.8488], ["O", 0.4442, 0.2114, 0.2615], ["O", 0.5577, 0.1144, 0.6891], ["O", 0.5963, 0.9753, 0.2914], ["O", 0.8924, 0.5528, 0.0578], ["Al", 0.7598, 0.252, 0.154], ["Al", 0.05, 0.94, 0.6677], ["O", 0.0195, 0.0938, 0.6791], ["O", 0.6565, 0.1387, 0.1681], ["Al", 0.5446, 0.1936, 0.8198], ["Ga", 0.727, 0.3278, 0.8868], ["Ga", 0.5077, 0.6686, 0.0689], ["Ga", 0.8082, 0.6886, 0.0422], ["Ga", 0.2343, 0.5018, 0.2412], ["Ga", 0.4569, 0.4661, 0.5238], ["O", 0.6472, 0.7302, 0.9961], ["O", 0.7712, 0.9544, 0.0428]]}, "structure_after_r2scan": {"lattice_angstrom": [[11.229, 0.116, 0.102], [0.116, 11.658, -0.036], [0.102, -0.036, 11.452]], "sites_fractional": [["O", 0.015, 0.696, 0.3361], ["O", 0.7294, 0.3648, 0.0419], ["Ga", 0.4399, 0.9745, 0.9333], ["O", 0.4182, 0.133, 0.9018], ["Ga", 0.655, 0.7578, 0.8347], ["O", 0.4441, 0.4385, 0.6761], ["O", 0.5741, 0.3449, 0.8223], ["Al", 0.8511, 0.2393, 0.4588], ["Al", 0.1413, 0.1911, 0.7156], ["O", 0.3136, 0.7129, 0.7243], ["O", 0.2009, 0.9508, 0.6168], ["O", 0.195, 0.4777, 0.6364], ["Ga", 0.8933, 0.7877, 0.3065], ["Al", 0.2975, 0.4228, 0.7351], ["O", 0.7788, 0.3796, 0.4974], ["Al", 0.6092, 0.4499, 0.0994], ["O", 0.0347, 0.1577, 0.2286], ["Ga", 0.2784, 0.8164, 0.5957], ["O", 0.3124, 0.8283, 0.4167], ["Al", 0.2759, 0.1987, 0.9199], ["O", 0.0084, 0.5049, 0.5392], ["O", 0.3387, 0.5147, 0.8498], ["O", 0.2011, 0.2513, 0.5843], ["Ga", 0.6374, 0.8779, 0.4137], ["O", 0.0027, 0.2935, 0.4689], ["O", 0.5585, 0.6289, 0.7725], ["Al", 0.1027, 0.6029, 0.6141], ["O", 0.2889, 0.9325, 0.9828], ["O", 0.7877, 0.8083, 0.436], ["O", 0.0837, 0.4205, 0.2444], ["O", 0.7771, 0.7435, 0.2011], ["Al", 0.0852, 0.3706, 0.5796], ["Ga", 0.2031, 0.7028, 0.0728], ["O", 0.3641, 0.7002, 0.9942], ["O", 0.0441, 0.3197, 0.7231], ["O", 0.1669, 0.5543, 0.1004], ["Al", 0.3003, 0.224, 0.4674], ["Ga", 0.0297, 0.1818, 0.0698], ["O", 0.1122, 0.9434, 0.3877], ["O", 0.0305, 0.021, 0.0231], ["Ga", 0.2945, 0.166, 0.2072], ["O", 0.5749, 0.7349, 0.3855], ["Ga", 0.6797, 0.6503, 0.2918], ["Ga", 0.961, 0.3579, 0.8552], ["O", 0.8231, 0.7012, 0.8505], ["O", 0.6347, 0.9794, 0.5343], ["Ga", 0.8533, 0.5193, 0.4938], ["O", 0.6189, 0.2078, 0.4232], ["Ga", 0.7917, 0.0871, 0.9417], ["O", 0.3765, 0.351, 0.4439], ["Ga", 0.1578, 0.7579, 0.3673], ["O", 0.3766, 0.4306, 0.2067], ["Al", 0.9222, 0.9257, 0.0805], ["Ga", 0.4105, 0.7042, 0.3585], ["O", 0.5366, 0.5122, 0.9805], ["O", 0.8763, 0.0968, 0.4148], ["O", 0.7894, 0.1858, 0.604], ["O", 0.0288, 0.3421, 0.0009], ["O", 0.2669, 0.2944, 0.8044], ["O", 0.8216, 0.2989, 0.2931], ["O", 0.8339, 0.4545, 0.8154], ["Ga", 0.0041, 0.75, 0.8623], ["Ga", 0.1464, 0.9716, 0.9163], ["O", 0.4242, 0.6215, 0.5153], ["O", 0.3079, 0.0126, 0.242], ["O", 0.5382, 0.8953, 0.8334], ["Al", 0.2943, 0.6591, 0.8637], ["Ga", 0.2688, 0.9857, 0.4045], ["O", 0.8219, 0.0171, 0.8032], ["O", 0.6164, 0.3567, 0.2229], ["O", 0.1524, 0.7, 0.9201], ["Ga", 0.3453, 0.8855, 0.1507], ["Ga", 0.4685, 0.6901, 0.6532], ["O", 0.9407, 0.855, 0.6178], ["Al", 0.4676, 0.3593, 0.3049], ["Ga", 0.5637, 0.9358, 0.6759], ["Al", 0.8626, 0.5885, 0.7527], ["O", 0.5615, 0.4529, 0.4003], ["O", 0.439, 0.7568, 0.1991], ["O", 0.9242, 0.9248, 0.232], ["O", 0.0674, 0.8866, 0.8099], ["Ga", 0.9916, 0.0333, 0.3291], ["O", 0.9452, 0.7904, 0.0161], ["O", 0.8135, 0.629, 0.6103], ["Al", 0.8129, 0.7871, 0.5903], ["Ga", 0.643, 0.1355, 0.5601], ["O", 0.366, 0.089, 0.4684], ["Al", 0.7065, 0.3974, 0.3572], ["Ga", 0.0214, 0.4783, 0.1019], ["O", 0.2154, 0.2286, 0.3379], ["O", 0.0163, 0.627, 0.7465], ["O", 0.4513, 0.8413, 0.6064], ["Ga", 0.6411, 0.9825, 0.1377], ["O", 0.1586, 0.7182, 0.539], ["O", 0.8622, 0.1748, 0.0638], ["O", 0.4947, 0.9525, 0.0796], ["O", 0.7798, 0.5413, 0.3511], ["O", 0.6005, 0.581, 0.1753], ["O", 0.8582, 0.2355, 0.8361], ["O", 0.2208, 0.1974, 0.0657], ["O", 0.6849, 0.8137, 0.6826], ["Al", 0.5662, 0.1281, 0.3058], ["Al", 0.8721, 0.1286, 0.7181], ["Al", 0.502, 0.4901, 0.8292], ["O", 0.1971, 0.8113, 0.1825], ["Ga", 0.0605, 0.2849, 0.3193], ["O", 0.2659, 0.6246, 0.33], ["O", 0.6537, 0.1703, 0.9248], ["O", 0.1733, 0.1117, 0.8466], ["O", 0.4425, 0.2102, 0.2586], ["O", 0.5526, 0.1106, 0.696], ["O", 0.5917, 0.9733, 0.2969], ["O", 0.8918, 0.5546, 0.0567], ["Al", 0.7546, 0.2539, 0.1574], ["Al", 0.0514, 0.9426, 0.6625], ["O", 0.0209, 0.0951, 0.6762], ["O", 0.6592, 0.1362, 0.1787], ["Al", 0.5414, 0.1924, 0.8255], ["Ga", 0.7244, 0.3261, 0.8874], ["Ga", 0.5087, 0.6687, 0.0681], ["Ga", 0.8116, 0.6916, 0.0415], ["Ga", 0.2364, 0.4995, 0.2369], ["Ga", 0.4544, 0.466, 0.5208], ["O", 0.6487, 0.7307, 0.9955], ["O", 0.7713, 0.9574, 0.0426]]}, "run_times": ["r²SCAN and HSE06 on the channel's crystal in our DFT code (4 atoms): 11 s on 16 vCPUs (Intel Xeon).", "melt, quench and vibrations of the glass with PET-MAD, 6 runs (125 atoms): 1,431 to 3,516 s each on 4 vCPUs (AMD EPYC, Intel Xeon).", "r²SCAN relaxation of the glass in our DFT code, 6 runs (125 atoms): 185 to 654 s each on 16 vCPUs (AMD EPYC, Intel Xeon).", "levels of the glass in our DFT code, once with HSE06 and twice with dielectric-dependent PBE0, 6 runs (125 atoms): 289 to 630 s each on 16 vCPUs (AMD EPYC, Intel Xeon).", "melt and quench of the insulator on the channel with PET-MAD, 10 runs (307 atoms): 743 to 2,523 s each on 16 vCPUs (AMD EPYC, Intel Xeon).", "r²SCAN relaxation of the stack in our DFT code, 10 runs (397 atoms): 287 to 835 s each on 16 vCPUs (AMD EPYC, Intel Xeon)."]}